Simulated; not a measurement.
{"formula": "KNa2Cl3", "space_group": "P-3m1", "property": "spin–orbit splittings at the band edges", "method": {"name": "r²SCAN with spin–orbit coupling", "program": "dft", "known_error": "In our tests on 11 semiconductors with no atom heavier than tellurium, r²SCAN's split-off energies were typically 5% under the measured ones (in Carrier and Wei, arXiv:cond-mat/0403409), while its gaps are usually too narrow, and its spin splittings have had only one test against measurement (Sakano et al., arXiv:1205.3005)."}, "notes": ["The bands, and so the gap, were made self-consistent with spin–orbit coupling, with no atom moved.", "The crystal has an inversion, which with time reversal keeps every level twofold, so no band's spins are split.", "The remaining notes are on the crystal's structure and ground state.", "The gap of a halide in r²SCAN is typically 25 to 35% too narrow, by our tests."], "caution": "Some of these results are doubtful; see the notes after them.", "structure": {"cell": {"a": 4.107, "c": 10.201}, "sites": [["K", "1a", 0, 0, 0], ["Na", "2d", "1/3", "2/3", 0.3457], ["Cl", "1b", 0, 0, 0.5], ["Cl", "2d", "1/3", "2/3", 0.8077]], "relaxed_in": "r²SCAN", "starting_structure": "a calculated one from the Open Quantum Materials Database"}, "values": {"r²SCAN_gap_without_the_coupling_eV": 5.8, "r²SCAN_gap_with_the_coupling_eV": 5.77, "valence_top_at": "Γ", "conduction_bottom_at": "Γ", "valence_spin_splitting_meV": 0, "valence_spin_splitting_coefficient_α_eV_Å": 0, "conduction_spin_splitting_meV": 0, "conduction_spin_splitting_coefficient_α_eV_Å": 0}, "ground_state": {"method": "r²SCAN", "program": "dft", "energy_above_hull_meV_per_atom": 17, "magnetic_order": "none"}, "notes_on_the_results": {"notes": ["Without the coupling, the valence edge at Γ has three levels within 31 meV. With it, the second pair of levels there lies 22 meV lower than the first, and the third 137 meV lower. The closest fit to one threefold level has a split-off energy of 124 meV. That doesn't count as a value, since without the coupling another level lies only 223 meV beyond them, and may be among those pairs.", "Without the coupling, the conduction edge isn't a threefold level that lies clear of the other bands, so it gets no split-off energy."]}, "run_times": {"this_property": ["r²SCAN+SOC single point with band energies (6 atoms, 72 k-points, with a search for the band edges over many further k-points): 5 s on 16 vCPUs (AMD EPYC)."]}}